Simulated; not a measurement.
{"formula": "Ce2NCl2F", "space_group": "Ibam", "property": "band gap", "method": {"name": "HSE06, without phonons or spin–orbit coupling", "program": "dft", "known_error": "We have no test on such magnets, and in our tests on 44 magnetic insulators of 3d metals HSE06 missed the measured gap by 0.7 eV on average."}, "notes": ["Whether the gap is direct is judged in the zone of the magnetic cell, which is twice as large as the crystal's primitive cell and folds its bands.", "The remaining notes are on the crystal's structure and ground state.", "r²SCAN+U can choose the wrong magnetic order, or give one to a crystal that really has none."], "caution": "The crystal's structure or ground state is in some doubt; see the notes after the results.", "structure": {"cell": {"a": 5.887, "b": 13.796, "c": 5.86}, "sites": [["Ce", "8j", 0.2154, 0.0904, 0], ["N", "4a", 0, 0, 0.25], ["Cl", "8j", 0.2261, 0.3168, 0], ["F", "4b", 0.5, 0, 0.25]], "relaxed_in": "r²SCAN+U (U = 1 eV on Ce)", "starting_structure": "a calculated one, made by putting other elements into a structure from the Materials Project or the Crystallography Open Database and relaxing it with the learned potential PET-OMat"}, "values": {"band_gap_eV": 3.12, "gap_type": "direct", "least_direct_gap_eV": 3.12, "sizes_of_the_largest_moments_within_atomic_spheres_μB": {"Ce": 0.94}}, "ground_state": {"method": "r²SCAN+U", "program": "dft", "energy_above_hull_meV_per_atom": 0, "band_gap_eV": 1.39, "magnetic_order": "antiferromagnetic", "kind_of_order_is_decided_in_this_method": false}, "notes_on_the_results": {"notes": ["The remaining notes are on the crystal's structure and ground state.", "The magnetic order is undecided, since the lowest states are too close to rank with confidence."]}, "run_times": {"this_property": ["HSE06 single point with band energies, with its SCF unconverged, 2 runs (24 atoms, 18 k-points, bands at 6 k-points, spin-polarised): 6.8 to 8.2 min each on 16 vCPUs (Intel Xeon).", "PBEsol+U single point, 2 runs (24 atoms, 8 k-points, spin-polarised): 99 s to 8.3 min each on 4 vCPUs (Intel Xeon).", "PBEsol+U search for the lowest filling of the orbitals (24 atoms, 8 k-points, spin-polarised, light settings): 3.3 min on 4 vCPUs (Intel Xeon).", "HSE06 single point with band energies (24 atoms, 18 k-points, bands at 6 k-points, spin-polarised): 10 min on 16 vCPUs (Intel Xeon).", "Together these used 7.6 vCPU-hours."]}}